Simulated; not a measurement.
{"reaction": "[Ni(CH₂N₅)(H₂O)₅]⁺ + CH₂N₅⁻ ⇌ [Ni(CH₂N₅)₂(H₂O)₄] + H₂O", "what": "Binding of CH₂N₅⁻, to give Ni(II) with 2 × 5-aminotetrazolate, at a net charge of 0", "ligand": {"name": "5-aminotetrazolate", "as_a_neutral_molecule": "CH₃N₅", "SMILES_without_its_movable_protons,_and_with_its_donors_numbered": "Nc1[n-:1][n:2][n:3][n:4]1"}, "about": "An equilibrium in water at 25 °C and infinite dilution, of the sort that decides what wet etches, cleans and polishes dissolve and keep in solution. A complex here has one central atom, and is given in its lowest form found, with whatever number of bound waters that has. Ions and ligands are crossed to fill series, so many of these species would really precipitate, polymerise or react further, or form too slowly to be seen, and none of that is considered.", "series": ["Binding of CH₂N₅⁻, to give M(II) with 2 × 5-aminotetrazolate, at a net charge of 0", "Binding of L, with a charge of −1, to give Ni(II) with 2 × L, at a net charge of 0", "Binding of CH₂N₅⁻, to give Ni(II) with n × 5-aminotetrazolate, at a net charge of +2 − n"], "method": {"solvent": "There are two models of the water, both inside a continuum. The fuller one gives each solute 12 explicit outer waters, beyond any that are bound to its centre. The other has no outer waters. The continuum has no hydrogen bonds, and hydrates small or highly charged ions too weakly, so without outer waters a reaction that neutralises charge is often too favourable by many powers of ten.", "structures": "The learned potential OrbMol-v2, with a cheap continuum and corrections from DFT, searched the number of bound waters, the donors, the protons' places, the shape and the conformation. The lowest forms were then relaxed in B3LYP-D4 by PySCF, in C-PCM water with SMD's radii, with def2-SVP on H to F, def2-TZVP on heavier atoms (less the main groups' f functions), and diffuse functions on N, chalcogens and halogens. They were ranked by their free energy in ωB97M-V, the main method, less 8 kJ/mol for each bound water, which is our estimate of its gain from outer waters. The lowest was given outer waters, as were any close second and any likely form with one or two more bound waters, which may last only among outer ones. The lowest of those was then taken, by that method and the potential's vibrations, or by DFT's own where those were in doubt. It's used in every method. The model with no outer waters uses the form from which that cluster was begun, which needn't be its own lowest. Except under its clusters, a species is described below as it is with no outer waters.", "outer_waters": "The learned potential searched about 250 arrangements of the outer waters on that form, and B3LYP-D4 relaxed the whole of the likeliest cluster in which the solute keeps its protons and ligands. Its vibrations are from one-sided differences of DFT's forces, less the potential's estimate of their anharmonic error. A solute X has the chemical potential of X(H₂O)₁₂, less that of (H₂O)₁₂ at a twelfth of the liquid's concentration. One minimum so stands for the liquid's many arrangements. Bound waters may come off as it relaxes, which leaves more than 12 outer ones, and those further ones are subtracted at water's own chemical potential. The solute's conformation isn't searched again among the waters, so it may keep an inner hydrogen bond that they would really open. A free ligand, or an ion with only water's ligands, usually has the mean of two or three independent searches. Any CCSD(T) value with outer waters is ωB97M-V's, plus what CCSD(T) changes in the reaction without them, in which each proton is for this counted as H₃O⁺ less H₂O. There is none if a species has another form among the waters.", "free_energies": "All methods share the terms for nuclear motion: a rigid rotor with B3LYP-D4's unscaled harmonic vibrations, from differences of its forces, with Grimme's free-rotor entropy for modes under about 100 cm⁻¹. Small imaginary wavenumbers, which waters' nearly free turns often give, count as real. The terms include the spin's multiplicity and the symmetry number, which for a complex and its clusters is that of its donors on the nearest ideal polyhedron, halved if it's chiral and its ligand isn't. A linear complex has the whole molecule's, if that is larger. Other forms, conformers and orbital degeneracy aren't counted. Solutes are at 1 mol/L, and water is the pure liquid.", "energies": "Final energies are single points by PySCF, in the def2-TZVPD basis with density fitting, in SMD's continuum of water at 25 °C, with SMD18's radii for Br and I and at least 2 Å for each metal. Elements past Kr have def2's scalar-relativistic core potentials, and there is no other relativity, no spin–orbit coupling and no counterpoise correction. The second continuum is C-PCM, with 1.2 times the van der Waals radii (1.32 Å for H, and at least 2.4 Å for metals) and no surface tensions. The values in a vacuum are on the same structures. There most ions with two or more negative charges don't bind their last electrons, which only the basis holds in. Open shells are unrestricted. Several fillings of the centre's open shell were tried where its levels lie close. ", "water": "With outer waters, a water molecule's chemical potential is the step from (H₂O)₁₂ to (H₂O)₁₃, by the means of about 16 searches of each. Without them, it's that of one molecule in the continuum, at 55.34 mol/L.", "properties": "Charges, spins and Wiberg's bond orders are of ωB97M-V's orbitals in SMD, in intrinsic atomic orbitals that are built on the free atoms' Hartree–Fock orbitals. The frontier levels are that calculation's too, where the lowest empty one is often a diffuse state, and the dipole is about the centre of mass.", "tests": "Of 464 species that were searched again with twice the starts, 13 came out over 14 kJ/mol lower with outer waters, which is 2.5 powers of ten in a constant, and 13 as much higher. The largest fall was 25 kJ/mol. Of 925 searches of outer waters on ions that had several, 1 ended over 25 kJ/mol above their middle one, or the lower of two. Such a stray is left out, but wouldn't be noticed in a complex with a ligand, which nearly always has only one. In 189 reactions with no outer waters, ωB97M-V/def2-QZVPPD was 2.9 kJ/mol from the main method on average (4.2% of their free energies' mean size). In 189 reactions with no outer waters, ωB97M-V by Psi4 was 0.9 kJ/mol from the main method on average (1.3% of their free energies' mean size).", "runs": "The runs below include those on rival forms, whose warnings needn't apply to the forms that are used."}, "free_energy's_parts_kJ_per_mol": {"ωB97M-V energy in a vacuum": -517.1, "ωB97M-V SMD solvation": 459.9, "B3LYP-D4 nuclear motion, with spin and symmetry": 23.7, "total with no outer waters": -33.5, "ωB97M-V change to the model with outer waters": 16.9, "total with 12 outer waters": -16.6}, "species": [{"species": "[Ni(CH₂N₅)(H₂O)₅]⁺", "spin": "triplet", "spins_tried": ["triplet"], "ωB97M-V_⟨S²⟩": 2.003, "coordination_number": 6, "shape": "octahedral", "opposite_each_other": ["H₂O and H₂O", "H₂O and H₂O", "H₂O and ring N (like atom 1) of CH₂N₅"], "bonds_to_the_centre": [{"donor": "ring N (like atom 1) of CH₂N₅", "B3LYP-D4_lengths_Å": [2.037], "ωB97M-V_bond_orders": [0.25]}, {"donor": "H₂O", "B3LYP-D4_lengths_Å": [2.097, 2.099, 2.109, 2.11, 2.114], "ωB97M-V_bond_orders": [0.17, 0.15, 0.16, 0.16, 0.15]}], "ωB97M-V_charges_e": {"Ni": 1.38, "CH₂N₅": -0.73, "H₂O, on average": 0.07}, "ωB97M-V_spin_on_the_centre": 1.77, "most_positive_proton": {"on": "O", "ωB97M-V_charge_e": 0.434, "B3LYP-D4_bond_length_Å": 0.971}, "ωB97M-V_levels_eV": {"highest filled": -9.476, "lowest empty": 0.516}, "ωB97M-V_dipole_D": 14.24, "ωB97M-V_SMD_solvation_energy_kJ_per_mol": -382.2, "B3LYP-D4_zero_point_energy_kJ_per_mol": 468.7, "symmetry_number": 4, "searched": {"relaxations by the learned potential": 660, "constitutions ranked by DFT": 86, "forms that DFT began to relax": 12}, "other_forms": [{"form": "[Ni(CH₂N₅)(H₂O)₅]⁺", "spin": "triplet", "shape": "octahedral", "donors": {"ring N (like atom 2) of CH₂N₅": 1, "H₂O": 5}}], "forms_compared_with_outer_waters": {"about": "Each is from its own search, and as DFT left it. Their free energies are by ωB97M-V and the learned potential's vibrations, and are unsure by about 10 kJ/mol. ", "forms": [{"form": "[Ni(CH₂N₅)(H₂O)₅]⁺", "spin": "triplet", "shape": "octahedral", "donors": {"ring N (like atom 1) of CH₂N₅": 1, "H₂O": 5}, "free_energy_kJ_per_mol": 0}, {"form": "[Ni(CH₂N₅)(H₂O)₅]⁺", "spin": "triplet", "shape": "octahedral", "donors": {"ring N (like atom 2) of CH₂N₅": 1, "H₂O": 5}, "free_energy_kJ_per_mol": 8}]}, "its_clusters_with_outer_waters": [{"hydrogen_bonds_given_to_the_outer_waters": 10, "hydrogen_bonds_taken_from_them": 7, "ωB97M-V_charge_on_them_e": 0.2, "B3LYP-D4_bonds_to_the_centre_Å": {"ring N (like atom 1) of CH₂N₅": [2.058], "H₂O": [2.094, 2.103, 2.133, 2.136, 2.146]}, "ωB97M-V_chemical_potential_less_that_with_no_outer_waters_kJ_per_mol": -17.3}]}, {"species": "CH₂N₅⁻", "spin": "singlet", "most_positive_proton": {"on": "N", "ωB97M-V_charge_e": 0.323, "B3LYP-D4_bond_length_Å": 1.018}, "ωB97M-V_most_negative_donor's_charge_e": -0.46, "ωB97M-V_levels_eV": {"highest filled": -8.246, "lowest empty": 1.527}, "ωB97M-V_dipole_D": 6.86, "ωB97M-V_SMD_solvation_energy_kJ_per_mol": -283.6, "B3LYP-D4_zero_point_energy_kJ_per_mol": 131.9, "symmetry_number": 1, "searched": {"relaxations by the learned potential": 176, "constitutions ranked by DFT": 1, "forms that DFT began to relax": 3}, "its_clusters_with_outer_waters": [{"hydrogen_bonds_given_to_the_outer_waters": 1, "hydrogen_bonds_taken_from_them": 5, "ωB97M-V_charge_on_them_e": -0.41, "ωB97M-V_chemical_potential_less_that_with_no_outer_waters_kJ_per_mol": 4.0}, {"hydrogen_bonds_given_to_the_outer_waters": 1, "hydrogen_bonds_taken_from_them": 6, "ωB97M-V_charge_on_them_e": -0.39, "ωB97M-V_chemical_potential_less_that_with_no_outer_waters_kJ_per_mol": 0.6}, {"hydrogen_bonds_given_to_the_outer_waters": 2, "hydrogen_bonds_taken_from_them": 6, "ωB97M-V_charge_on_them_e": -0.38, "ωB97M-V_chemical_potential_less_that_with_no_outer_waters_kJ_per_mol": 3.7}]}, {"species": "[Ni(CH₂N₅)₂(H₂O)₄]", "spin": "triplet", "spins_tried": ["triplet", "singlet"], "ωB97M-V_⟨S²⟩": 2.004, "coordination_number": 6, "shape": "octahedral", "opposite_each_other": ["H₂O and H₂O", "H₂O and ring N (like atom 1) of CH₂N₅", "H₂O and ring N (like atom 2) of CH₂N₅"], "bonds_to_the_centre": [{"donor": "ring N (like atom 1) of CH₂N₅", "B3LYP-D4_lengths_Å": [2.036], "ωB97M-V_bond_orders": [0.25]}, {"donor": "ring N (like atom 2) of CH₂N₅", "B3LYP-D4_lengths_Å": [2.054], "ωB97M-V_bond_orders": [0.23]}, {"donor": "H₂O", "B3LYP-D4_lengths_Å": [2.123, 2.127, 2.13, 2.131], "ωB97M-V_bond_orders": [0.15, 0.14, 0.14, 0.15]}], "ωB97M-V_charges_e": {"Ni": 1.35, "CH₂N₅, on average": -0.79, "H₂O, on average": 0.06}, "ωB97M-V_spin_on_the_centre": 1.75, "most_positive_proton": {"on": "O", "ωB97M-V_charge_e": 0.431, "B3LYP-D4_bond_length_Å": 0.971}, "ωB97M-V_levels_eV": {"highest filled": -8.691, "lowest empty": 0.696}, "ωB97M-V_dipole_D": 11.9, "ωB97M-V_SMD_solvation_energy_kJ_per_mol": -175.0, "B3LYP-D4_zero_point_energy_kJ_per_mol": 543.6, "symmetry_number": 1, "searched": {"relaxations by the learned potential": 1848, "constitutions ranked by DFT": 189, "forms that DFT began to relax": 37}, "other_forms": [{"form": "[Ni(CH₂N₅)₂(H₂O)₄]", "spin": "triplet", "shape": "octahedral", "donors": {"ring N (like atom 1) of CH₂N₅": 2, "H₂O": 4}}], "B3LYP-D4_harmonic_wavenumbers_cm⁻¹": "19 45 51 63 77 82 91 112 126 128 140 147 156 171 187 192 208 220 228 281 296 299 314 319 327 348 368 381 428 442 456 462 479 556 564 572 586 590 709 736 750 754 761 783 810 839 864 1050 1059 1100 1110 1135 1146 1165 1189 1194 1240 1301 1316 1471 1491 1543 1551 1581 1586 1588 1603 1613 1618 3376 3414 3421 3549 3586 3652 3743 3751 3775 3796 3818 3826", "B3LYP-D4_atoms_Å": "Ni 0.000 0.000 0.000; N 2.819 1.326 4.317; C 1.744 1.254 3.464; N 1.770 0.671 2.258; N 0.544 0.902 1.763; N -0.182 1.572 2.610; N 0.545 1.819 3.705; H 3.520 0.601 4.190; H 2.580 1.483 5.293; N -2.772 0.036 1.999; C -2.268 -1.215 1.671; N -1.160 -1.388 0.934; N -1.023 -2.717 0.780; N -2.014 -3.308 1.381; N -2.821 -2.396 1.959; H -3.622 -0.017 2.557; H -2.076 0.648 2.444; O -0.318 -0.938 -1.886; O 1.766 -1.171 0.230; O 1.119 1.444 -1.088; O -1.725 1.187 -0.347; H -1.107 -0.582 -2.326; H -0.503 -1.885 -1.772; H 2.139 -0.741 1.037; H 1.529 -2.074 0.498; H 1.564 1.072 -1.867; H 1.828 1.849 -0.562; H -1.546 2.138 -0.269; H -2.370 0.982 0.372", "forms_compared_with_outer_waters": {"about": "Each is from its own search, and as DFT left it. Their free energies are by ωB97M-V and the learned potential's vibrations, and are unsure by about 10 kJ/mol. ", "forms": [{"form": "[Ni(CH₂N₅)₂(H₂O)₄]", "spin": "triplet", "shape": "octahedral", "donors": {"ring N (like atom 2) of CH₂N₅": 1, "ring N (like atom 1) of CH₂N₅": 1, "H₂O": 4}, "free_energy_kJ_per_mol": 0}, {"form": "[Ni(CH₂N₅)₂(H₂O)₄]", "spin": "triplet", "shape": "octahedral", "donors": {"ring N (like atom 1) of CH₂N₅": 2, "H₂O": 4}, "free_energy_kJ_per_mol": 1}]}, "its_clusters_with_outer_waters": [{"hydrogen_bonds_given_to_the_outer_waters": 8, "hydrogen_bonds_taken_from_them": 9, "ωB97M-V_charge_on_them_e": -0.15, "B3LYP-D4_bonds_to_the_centre_Å": {"ring N (like atom 1) of CH₂N₅": [2.067], "ring N (like atom 2) of CH₂N₅": [2.085], "H₂O": [2.104, 2.138, 2.14, 2.149]}, "ωB97M-V_chemical_potential_less_that_with_no_outer_waters_kJ_per_mol": -6.7}], "the_first_cluster's_B3LYP-D4_atoms_Å": "Ni 0.000 0.000 0.000; N 1.527 3.637 3.690; C 1.255 2.428 3.123; N 0.831 2.248 1.863; N 0.632 0.924 1.759; N 0.920 0.335 2.880; N 1.318 1.246 3.769; H 1.717 4.398 3.045; H 2.100 3.630 4.539; N -2.601 0.302 2.237; C -2.397 -0.950 1.694; N -1.341 -1.272 0.926; N -1.556 -2.534 0.531; N -2.684 -2.950 1.015; N -3.245 -1.981 1.756; H -3.449 0.374 2.812; H -1.790 0.672 2.731; O -0.409 -0.832 -1.889; O 1.572 -1.448 0.058; O 1.192 1.413 -1.077; O -1.623 1.396 -0.188; H -0.337 -0.132 -2.574; H -1.302 -1.227 -2.036; H 1.699 -1.794 0.979; H 1.269 -2.245 -0.447; H 2.067 0.991 -1.292; H 1.403 2.161 -0.495; H -1.319 2.342 -0.152; H -2.184 1.274 0.613; O 3.144 3.457 6.237; H 2.862 2.519 6.372; H 2.725 3.950 6.958; O 1.654 -2.304 2.640; H 1.298 -1.411 2.890; H 0.905 -2.912 2.735; O -3.051 1.118 -2.539; H -3.120 0.144 -2.622; H -2.636 1.238 -1.654; O -2.901 -1.733 -2.617; H -3.413 -2.424 -2.124; H -2.832 -2.067 -3.524; O -4.280 -3.652 -1.195; H -4.124 -4.539 -1.556; H -3.767 -3.625 -0.354; O -0.385 1.475 -3.484; H 0.100 1.775 -2.691; H -1.336 1.505 -3.236; O 3.384 -0.092 -1.469; H 4.182 0.197 -1.000; H 2.923 -0.708 -0.851; O 0.455 -3.737 -0.951; H -0.353 -3.405 -0.478; H 0.235 -3.682 -1.893; O -5.091 0.523 3.912; H -5.395 -0.383 3.661; H -5.727 1.124 3.497; O -5.614 -2.075 3.153; H -6.339 -2.169 2.517; H -4.779 -2.103 2.605; O 2.338 0.819 6.282; H 1.914 0.907 5.381; H 1.607 0.632 6.891; O -0.651 3.881 0.201; H -0.108 4.230 -0.523; H -0.014 3.423 0.812"}], "run_times": ["a search by a learned potential (OrbMol-v2, with a cheap continuum), with single points by B3LYP-D4 in C-PCM water in PySCF, 3 runs (24 to 29 atoms): 474 to 1,691 s each on 16 vCPUs (AMD EPYC, Intel Xeon).", "relaxation of the likeliest forms by B3LYP-D4 in C-PCM water, in PySCF, 6 runs (24 to 29 atoms): 247 to 2,658 s each on 16 vCPUs (AMD EPYC).", "a search by a learned potential (OrbMol-v2, with a cheap continuum), with single points and forces by B3LYP-D4 in C-PCM water in PySCF, 6 runs (24 to 29 atoms): 965 to 2,179 s each on 16 vCPUs (AMD EPYC, Intel Xeon).", "relaxation of the likeliest forms by B3LYP-D4 in C-PCM water, in PySCF, 3 runs (21 to 23 atoms): 630 to 1,021 s each on 8 vCPUs (AMD EPYC, Intel Xeon).", "a search by a learned potential (OrbMol-v2, with a cheap continuum), with single points by B3LYP-D4 in C-PCM water in PySCF, 2 runs (3 to 8 atoms): 18 to 96 s each on 8 vCPUs (AMD EPYC).", "relaxation of the likeliest forms by B3LYP-D4 in C-PCM water, in PySCF, 2 runs (3 to 8 atoms): 17 to 67 s each on 4 vCPUs (AMD EPYC).", "vibrations by B3LYP-D4 in C-PCM water, in PySCF, 2 runs (3 to 8 atoms): 5 to 66 s each on 4 vCPUs (AMD EPYC).", "def2-TZVPD single points in PySCF, in four functionals in SMD water, and in ωB97M-V also in C-PCM and a vacuum, 8 runs (3 to 24 atoms): 11 to 1,342 s each on 4 vCPUs (AMD EPYC, Intel Xeon).", "vibrations by B3LYP-D4 in C-PCM water, in PySCF, 2 runs (24 atoms): 967 to 1,021 s each on 16 vCPUs (Intel Xeon).", "a search of outer waters by a learned potential (OrbMol-v2, with a cheap continuum), 7 runs (44 to 65 atoms): 732 to 2,083 s each on 32 vCPUs (AMD EPYC).", "relaxation with outer waters by B3LYP-D4 in C-PCM water, in PySCF, 4 runs (60 to 65 atoms): 1,140 to 1,966 s each on 32 vCPUs (AMD EPYC, Intel Xeon).", "def2-TZVPD single points in PySCF, in three functionals in SMD water, 2 runs (60 atoms): 1,207 to 1,578 s each on 32 vCPUs (AMD EPYC).", "vibrations with outer waters by B3LYP-D4 in C-PCM water, in PySCF, 15 runs (44 to 65 atoms): 1,327 to 6,110 s each on 32 vCPUs (AMD EPYC, Intel Xeon).", "relaxation with outer waters by B3LYP-D4 in C-PCM water, in PySCF, 3 runs (44 atoms): 413 to 615 s each on 16 vCPUs (AMD EPYC, Intel Xeon).", "def2-TZVPD single points in PySCF, in three functionals in SMD water, 3 runs (44 atoms): 691 to 751 s each on 16 vCPUs (Intel Xeon).", "def2-TZVPD single points in PySCF, in four functionals in SMD water, and in ωB97M-V also in C-PCM and a vacuum, 20 runs (23 to 29 atoms): 762 to 2,127 s each on 8 vCPUs (AMD EPYC, Intel Xeon).", "vibrations by B3LYP-D4 in C-PCM water, in PySCF, 2 runs (29 atoms): 1,197 to 1,668 s each on 32 vCPUs (AMD EPYC, Intel Xeon).", "def2-TZVPD single points in PySCF, in three functionals in SMD water, 2 runs (65 atoms): 1,247 to 1,363 s each on 60 vCPUs (AMD EPYC, Intel Xeon)."]}